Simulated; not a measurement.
{"formula": "Zn2Mn(PO4)2", "space_group": "P-1", "property": "magnetic ordering temperature, exchange couplings and magnons", "method": {"name": "r²SCAN+U (U = 1.7 eV on Mn) fit to collinear orders' energies, with a classical Monte Carlo", "program": "The DFT code and UppASD 6.0.2", "known_error": "On oxides and fluorides with a U it was mostly too low, and came within a quarter of the measured ordering temperature for 7 of 9 in our first test but only 1 of 11 in a second, where it gave 0.1 to 2 times the measured one, and it was far too high for a ferromagnetic iodide."}, "notes": ["These values belong to the calculated collinear order, which may well not be the real one, and another order would have others.", "The couplings are from the energies of collinear orders, with the relaxed crystal held. 14 runs were made, in cells of up to 26 atoms. The k-meshes have 32 to 40 points.", "They are fitted to E = −Σ J e·e over pairs of unit vectors, so a positive J favours parallel spins. There are 7 couplings, out to 8.0 Å, which take in those of longer bonds. They have as many terms as there are energies, so nothing tests the fit.", "The model leaves out anisotropy, which can hold a collinear order against a small gain.", "The Curie–Weiss temperature is much rougher than an ordering temperature, and can have the wrong sign where couplings compete.", "A coupling's neighbours are the number of such pairs that an atom of its first site has, on average.", "With the same couplings, quantum spins S would have mean-field and Curie–Weiss temperatures (S + 1)/S times as large as these classical ones.", "With a U the couplings and magnons may still be too strong. Classical spins order too low, which can hide that in the temperature.", "The remaining notes are on the crystal's structure and ground state.", "In our tests on oxides of divalent Mn or Ni, the gap in r²SCAN with a U was mostly too narrow, by up to 1.8 eV.", "r²SCAN+U can choose the wrong magnetic order, or give one to a crystal that really has none."], "caution": "The crystal's structure or ground state is in some doubt; see the notes after the results.", "structure": {"cell": {"a": 5.065, "b": 5.165, "c": 6.468, "alpha": 74.22, "beta": 86.49, "gamma": 65.99}, "sites": [["Zn", "2i", 0.2901, 0.2442, 0.3104], ["Mn", "1a", 0, 0, 0], ["P", "2i", 0.349, 0.3757, 0.7754], ["O", "2i", 0.1257, 0.6888, 0.6789], ["O", "2i", 0.2474, 0.2355, 0.9898], ["O", "2i", 0.3541, 0.6176, 0.1879], ["O", "2i", 0.3884, 0.1721, 0.6278]], "relaxed_in": "r²SCAN+U (U = 1.7 eV on Mn)", "starting_structure": "a calculated one from the Open Quantum Materials Database"}, "values": {"curie_temperature_K": null, "mean_field_temperature_K": null, "curie_weiss_temperature_K": 0.23, "model_keeps_the_order": false, "magnon_bandwidth_meV": null, "mean_spins_with_what_they_induce_μB": {"Mn": 5.0}, "chief_couplings": [{"pair": "Mn–Mn", "distance_Å": 5.06, "neighbours": 2, "J_meV": 0.02}, {"pair": "Mn–Mn", "distance_Å": 5.17, "neighbours": 2, "J_meV": -0.01}, {"pair": "Mn–Mn", "distance_Å": 5.57, "neighbours": 2, "J_meV": 0.03}, {"pair": "Mn–Mn", "distance_Å": 6.47, "neighbours": 2, "J_meV": 0.0}, {"pair": "Mn–Mn", "distance_Å": 7.1, "neighbours": 2, "J_meV": -0.01}, {"pair": "Mn–Mn", "distance_Å": 7.66, "neighbours": 2, "J_meV": 0.0}, {"pair": "Mn–Mn", "distance_Å": 7.97, "neighbours": 2, "J_meV": 0.0}]}, "ground_state": {"method": "r²SCAN+U", "program": "dft", "energy_above_hull_meV_per_atom": 20, "magnetic_order": "ferromagnetic", "kind_of_order_is_decided_in_this_method": false}, "notes_on_the_results": {"notes": ["All of one atom's couplings add up to: Mn +0.06 meV.", "Cooled in UppASD, the model ends in a spiral with a period of about 14 Å, 0.01 meV per spin below this order. That gain is 33.6% of the cooled state's energy. In that state the Mn–Mn pairs at 5.17 Å that are parallel in this order have a mean cosine of +0.57, and the Mn–Mn pairs at 7.10 Å that are parallel in this order have a mean cosine of −0.99.", "In a classical Monte Carlo (UppASD) the cooled state orders at 0.17 K, against 0.35 K in mean field. Since that state isn't the collinear order that was calculated, neither of its temperatures is given as a value.", "The remaining notes are on the crystal's structure and ground state.", "The crystal lies 20 meV per atom above another structure of this formula, one built by analogy with a form of Mg₂MnP₂O₈, in space group P2_1/c.", "The magnetic order is undecided, since the lowest states are too close to rank with confidence.", "The gap depends on the order: in r²SCAN+U and on the same k-points, another state, with opposed spins and no net moment, has a gap that is 0.08 eV wider."]}, "run_times": {"this_property": ["r²SCAN+U single point, 14 runs (26 atoms, spin-polarised): from 10 s to 13 s (both of those: 36 k-points) on 16 vCPUs (AMD EPYC), summing to 2.7 min.", "UppASD, classical Heisenberg Monte Carlo temperature scan with the model's ground state (1 spin and 7 couplings per cell, supercells of some thousands of spins): 70 s on 16 vCPUs (AMD EPYC).", "Together these used 62 vCPU-minutes."]}}